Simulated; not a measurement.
{"material": "amorphous SiO₂/largely crystalline HfO₂ with an oxide layer of 75% Nb and 25% Ta", "family": "dipole layers between amorphous silica and largely crystalline hafnia", "design": {"dopant": "Ta", "codopant": "Nb", "share": 75}, "added_cations_1e14_per_cm2": {"Nb": 5.44, "Ta": 1.81}, "method": "Learned potentials made this structure. NEP89 quenched the two films, and PET-MAD relaxed them, and then, with every mass set to 25 u, melted the middle of the stack at 5000 K, held it at 3200 K for 4.5 ps, cooled it to 1400 K in 9 ps and then to 100 K, and relaxed it. r²SCAN at 500 eV (PAW, Γ point, dipole correction) then relaxed it for up to 12 steps, towards 0.12 eV/Å. Atoms tagged 0 stayed where the potentials put them, and those tagged 2 moved as one body. The undoped stacks' and crystalline oxides' values were calculated beforehand in the DFT code, with the same PAW files. A threshold shift is the vacuum step of a blank, which is the same stack with a layer of HfO₂, less this stack's.", "check_against_measurements": "This method missed its check: for six elements, differences between mean shifts were 0.32 V off, where 0.25 was allowed and predicting no change gives 0.44. That supports a large change's direction, and not its size. The other quantities are unchecked. No measured shift was compared for Nb.", "limits": "There is no silicon channel, gate metal or fixed charge, and the layer was put at the interface by hand. The potentials have no explicit long-range electrostatics. PET-MAD's energies favour large dipoles more than r²SCAN's do, so it probably exaggerates differences between layers. The slab's free faces can set its gap. The melt's height is fixed by an assumed volume for each oxide, which the added thickness mostly repeats.", "note": "This is one small glass. Its step scatters from glass to glass by 0.6 to 1.2 V, depending on the layer, so only the mean of many is a prediction. A state's shares are as the DFT code divides it among the atoms, and another division would give other shares.", "zero_of_the_shifts": "The blank only adds HfO₂ to HfO₂, which should shift nothing, yet its vacuum step lies 0.26 ± 0.05 V from that of the stack with no layer, for an unknown cause. So the zero of these shifts is unsure by about that much, and those from the blank were mostly more negative than the measured ones.", "threshold_shift_of_all_cells_V": {"mean": -0.292, "standard_error": 0.065, "cells": 128, "mean_from_the_stack_with_no_layer": -0.027}, "r2SCAN": {"vacuum_step_hafnia_less_silica_eV": -0.875, "slab_gap_eV": 3.248, "highest_filled_state_shares": {"O": 0.95, "Si": 0.0, "Hf": 0.05, "Nb": 0.0, "Ta": 0.0}, "lowest_empty_state_shares": {"O": 0.32, "Si": 0.01, "Hf": 0.01, "Nb": 0.63, "Ta": 0.03}, "threshold_shift_V": -0.076, "largest_force_left_eV_per_angstrom": 0.11, "dopants": {"Nb": {"effective_coordination_number": 4.46, "oxygen_bond_angstrom": 1.903, "share_of_its_oxygens_on_Si": 0.32, "share_of_its_oxygens_on_Hf": 0.4}, "Ta": {"effective_coordination_number": 5.24, "oxygen_bond_angstrom": 1.97, "share_of_its_oxygens_on_Si": 0.09, "share_of_its_oxygens_on_Hf": 0.55}}, "Si_O_Si_bridges": 44, "oxygens_on_one_Si": 8, "O_O_bonds": 0}, "structure_from_the_learned_potentials": {"cell_angstrom": [10.5, 10.5, 30.0], "elements": "O O O O Si O O Si O O O Si O O Si O O Si O O O O O O O O O O Si O Si O Si O O Si O Si O O O O Si O Si O O Si O O Si Si Si O O Si O O O O O Si Si O Si Si O Si Si Si O O O O O O O O O O Hf Hf Hf Hf Hf O Hf O O Hf Hf O O O O O O O O Hf O O O Hf Hf O Hf O O Hf Hf O Hf O O Hf O O O O O O Hf O O Hf Hf Hf O O Hf Hf Hf O Hf O O O O O O O O O O O O Nb O O O O O O O Nb Ta O O O Nb O Ta Nb O O Nb O Nb O O O", "tags": "0100001010110000100011001011011001110111011010101010100011111110001101102121212122212111221212222211221212211112222121111221121121112222111112211111111111111111111111111111", "positions_angstrom": [[1.927, 1.31, 7.812], [8.147, 10.118, 16.159], [3.949, 4.829, 6.041], [0.362, 1.265, 5.691], [1.901, 1.433, 6.179], [4.692, 8.739, 5.557], [4.141, 7.082, 12.439], [2.369, 4.428, 6.171], [1.024, 2.329, 12.529], [0.579, 6.617, 7.615], [10.069, 6.68, 13.023], [3.822, 7.179, 14.046], [9.398, 4.539, 7.392], [5.057, 4.369, 8.242], [8.849, 8.543, 6.237], [2.846, 0.21, 5.665], [0.576, 8.983, 12.021], [0.757, 1.27, 8.929], [10.086, 7.746, 5.516], [2.122, 8.178, 6.036], [9.32, 0.846, 12.292], [8.707, 4.977, 11.649], [7.41, 8.107, 5.604], [7.438, 3.297, 8.617], [5.65, 3.644, 10.716], [5.612, 6.641, 6.851], [4.958, 8.0, 9.856], [2.646, 8.468, 10.675], [5.364, 5.053, 6.811], [0.877, 4.714, 11.706], [4.5, 3.17, 11.762], [6.166, 9.104, 7.675], [8.04, 3.655, 7.14], [3.04, 3.47, 11.141], [10.071, 5.292, 9.575], [9.236, 8.469, 9.352], [9.86, 1.13, 8.124], [1.219, 9.16, 10.552], [4.624, 1.57, 11.87], [0.805, 2.658, 9.857], [2.357, 2.89, 5.618], [8.721, 9.837, 10.084], [8.622, 5.723, 10.214], [6.804, 4.389, 6.33], [1.44, 3.236, 11.265], [1.598, 4.3, 7.627], [4.689, 9.512, 12.002], [5.981, 8.136, 6.367], [6.9, 0.336, 11.673], [1.528, 5.65, 5.416], [5.353, 0.283, 11.268], [9.491, 1.085, 6.537], [6.264, 4.169, 9.334], [8.904, 10.156, 6.085], [3.611, 9.394, 7.863], [0.962, 7.053, 6.098], [4.735, 3.819, 13.247], [0.344, 8.409, 9.441], [8.661, 7.324, 10.324], [1.212, 0.19, 10.053], [7.142, 5.51, 9.6], [8.372, 10.219, 11.641], [4.119, 8.203, 11.256], [8.875, 8.168, 7.811], [4.966, 9.235, 8.754], [0.256, 5.11, 8.13], [3.108, 1.247, 16.253], [10.065, 5.136, 12.526], [3.306, 9.262, 6.264], [9.997, 8.301, 12.988], [5.163, 0.087, 9.657], [8.444, 2.309, 6.317], [2.604, 6.458, 24.522], [4.436, 0.055, 18.954], [2.6, 1.209, 24.524], [7.393, 1.906, 17.912], [6.102, 8.898, 24.58], [0.288, 1.127, 14.932], [4.349, 1.248, 22.57], [0.11, 6.333, 15.856], [9.603, 5.087, 23.05], [4.352, 2.501, 24.154], [0.853, 7.75, 24.152], [8.855, 5.23, 15.412], [7.851, 7.751, 24.152], [6.681, 7.305, 18.446], [0.708, 6.357, 20.41], [9.625, 0.109, 20.968], [7.851, 1.251, 22.569], [0.852, 2.5, 24.153], [1.007, 1.586, 20.377], [2.603, 8.899, 24.584], [2.596, 5.656, 20.873], [0.854, 3.972, 22.764], [0.848, 1.25, 22.568], [2.603, 3.65, 24.582], [9.601, 6.455, 24.522], [7.85, 6.5, 22.567], [9.556, 2.425, 19.977], [2.627, 9.445, 19.148], [6.1, 6.457, 24.522], [9.602, 3.646, 24.575], [2.662, 0.047, 20.895], [2.605, 10.337, 23.055], [9.862, 9.279, 19.439], [6.102, 1.208, 24.524], [6.102, 5.087, 23.051], [7.164, 4.775, 14.348], [6.195, 2.544, 20.095], [7.705, 6.287, 20.36], [4.363, 1.565, 20.392], [7.852, 9.224, 22.764], [6.102, 10.337, 23.054], [9.603, 8.895, 24.575], [6.103, 3.649, 24.579], [7.822, 1.242, 20.328], [4.35, 6.498, 22.565], [4.101, 7.949, 19.271], [6.099, 0.084, 20.918], [1.222, 8.202, 19.867], [6.06, 5.212, 20.998], [4.352, 3.972, 22.765], [4.352, 7.749, 24.152], [5.614, 0.434, 15.599], [5.995, 2.984, 16.119], [7.853, 2.501, 24.153], [5.986, 9.12, 19.348], [6.158, 3.649, 18.234], [4.352, 9.222, 22.765], [2.688, 2.571, 20.684], [9.788, 3.972, 18.65], [4.469, 6.384, 20.513], [9.604, 10.337, 23.052], [0.856, 9.223, 22.766], [2.603, 5.086, 23.052], [7.852, 3.973, 22.763], [0.904, 0.12, 18.987], [10.048, 8.558, 17.56], [9.074, 3.945, 16.801], [9.28, 7.58, 20.249], [8.171, 1.991, 14.66], [9.603, 1.205, 24.525], [0.851, 6.498, 22.568], [9.575, 5.161, 20.893], [10.323, 8.802, 14.489], [4.206, 2.77, 18.412], [4.957, 6.468, 15.014], [7.186, 1.316, 16.078], [3.122, 6.645, 17.081], [6.172, 7.773, 20.807], [9.88, 4.194, 13.864], [2.471, 6.306, 14.312], [2.594, 9.375, 17.133], [3.679, 8.741, 14.551], [8.528, 8.879, 12.577], [9.997, 1.983, 13.695], [5.165, 6.702, 17.341], [1.263, 2.707, 18.442], [5.201, 8.705, 16.97], [6.29, 5.293, 16.747], [9.191, 8.581, 15.978], [1.36, 3.94, 16.221], [2.74, 2.813, 17.156], [1.868, 5.722, 16.041], [7.819, 4.688, 19.005], [7.886, 10.014, 19.145], [3.977, 9.879, 16.047], [8.111, 7.128, 15.69], [5.457, 4.422, 14.939], [3.733, 4.231, 16.092], [0.561, 5.463, 18.644], [4.824, 5.377, 18.737]]}, "structure_after_r2SCAN": {"cell_angstrom": [10.5, 10.5, 30.0], "elements": "O O O O Si O O Si O O O Si O O Si O O Si O O O O O O O O O O Si O Si O Si O O Si O Si O O O O Si O Si O O Si O O Si Si Si O O Si O O O O O Si Si O Si Si O Si Si Si O O O O O O O O O O Hf Hf Hf Hf Hf O Hf O O Hf Hf O O O O O O O O Hf O O O Hf Hf O Hf O O Hf Hf O Hf O O Hf O O O O O O Hf O O Hf Hf Hf O O Hf Hf Hf O Hf O O O O O O O O O O O O Nb O O O O O O O Nb Ta O O O Nb O Ta Nb O O Nb O Nb O O O", "tags": "0100001010110000100011001011011001110111011010101010100011111110001101102121212122212111221212222211221212211112222121111221121121112222111112211111111111111111111111111111", "positions_angstrom": [[1.927, 1.31, 7.812], [8.281, 9.942, 16.002], [3.949, 4.829, 6.041], [0.362, 1.265, 5.691], [1.901, 1.433, 6.179], [4.692, 8.739, 5.557], [4.009, 6.95, 12.359], [2.369, 4.428, 6.171], [1.074, 2.292, 12.513], [0.579, 6.617, 7.615], [10.192, 6.697, 12.838], [3.705, 7.0, 13.978], [9.398, 4.539, 7.392], [5.057, 4.369, 8.242], [8.849, 8.543, 6.237], [2.846, 0.21, 5.665], [0.687, 9.059, 12.008], [0.757, 1.27, 8.929], [10.086, 7.746, 5.516], [2.122, 8.178, 6.036], [9.323, 0.898, 12.197], [8.708, 4.981, 11.638], [7.41, 8.107, 5.604], [7.438, 3.297, 8.617], [5.636, 3.551, 10.682], [5.612, 6.641, 6.851], [4.961, 7.96, 9.816], [2.639, 8.392, 10.554], [5.364, 5.053, 6.811], [0.885, 4.666, 11.672], [4.441, 3.058, 11.659], [6.166, 9.104, 7.675], [8.04, 3.655, 7.14], [3.017, 3.38, 10.985], [10.055, 5.318, 9.565], [9.194, 8.48, 9.356], [9.86, 1.13, 8.124], [1.247, 9.156, 10.504], [4.576, 1.47, 11.841], [0.737, 2.646, 9.841], [2.357, 2.89, 5.618], [8.673, 9.853, 10.06], [8.603, 5.732, 10.214], [6.804, 4.389, 6.33], [1.427, 3.193, 11.23], [1.598, 4.3, 7.627], [4.641, 9.403, 11.97], [5.981, 8.136, 6.367], [6.87, 0.229, 11.75], [1.528, 5.65, 5.416], [5.342, 0.184, 11.289], [9.491, 1.085, 6.537], [6.256, 4.146, 9.334], [8.904, 10.156, 6.085], [3.611, 9.394, 7.863], [0.962, 7.053, 6.098], [4.575, 3.697, 13.15], [0.298, 8.414, 9.456], [8.6, 7.332, 10.304], [1.262, 0.183, 10.012], [7.113, 5.491, 9.626], [8.386, 10.227, 11.633], [4.078, 8.102, 11.201], [8.875, 8.168, 7.811], [4.966, 9.235, 8.754], [0.256, 5.11, 8.13], [3.128, 1.054, 16.06], [10.084, 5.127, 12.493], [3.306, 9.262, 6.264], [10.113, 8.304, 12.917], [5.19, 0.058, 9.669], [8.444, 2.309, 6.317], [2.614, 6.158, 24.22], [4.418, -0.195, 18.587], [2.61, 0.908, 24.223], [7.473, 1.638, 17.821], [6.112, 8.598, 24.279], [0.285, 1.14, 14.897], [4.359, 0.948, 22.269], [-0.174, 6.248, 15.71], [9.613, 4.787, 22.748], [4.362, 2.201, 23.853], [0.863, 7.45, 23.85], [8.534, 5.078, 15.332], [7.861, 7.451, 23.85], [6.714, 7.023, 18.22], [0.764, 6.098, 20.117], [9.619, -0.133, 20.683], [7.861, 0.951, 22.268], [0.862, 2.2, 23.851], [0.967, 1.314, 20.112], [2.613, 8.598, 24.282], [2.614, 5.35, 20.569], [0.864, 3.672, 22.462], [0.858, 0.949, 22.267], [2.612, 3.349, 24.28], [9.611, 6.155, 24.221], [7.859, 6.2, 22.266], [9.554, 2.167, 19.713], [2.625, 9.184, 18.882], [6.11, 6.157, 24.22], [9.612, 3.346, 24.274], [2.697, -0.236, 20.608], [2.614, 10.037, 22.754], [9.869, 8.984, 19.221], [6.112, 0.908, 24.223], [6.112, 4.787, 22.75], [7.1, 4.441, 14.059], [6.174, 2.286, 19.876], [7.68, 6.09, 20.058], [4.34, 1.278, 20.118], [7.862, 8.923, 22.463], [6.112, 10.037, 22.753], [9.613, 8.595, 24.274], [6.113, 3.349, 24.277], [7.816, 0.96, 19.993], [4.36, 6.198, 22.264], [4.082, 7.714, 19.1], [6.068, -0.19, 20.601], [1.238, 7.946, 19.619], [6.081, 4.941, 20.698], [4.362, 3.671, 22.463], [4.362, 7.449, 23.85], [5.688, 0.201, 15.527], [6.111, 2.764, 16.014], [7.862, 2.201, 23.851], [5.97, 8.84, 19.064], [6.185, 3.4, 18.084], [4.362, 8.921, 22.464], [2.656, 2.271, 20.432], [9.825, 3.769, 18.469], [4.477, 6.098, 20.228], [9.614, 10.036, 22.751], [0.866, 8.923, 22.464], [2.612, 4.786, 22.75], [7.862, 3.673, 22.462], [0.894, -0.143, 18.719], [9.961, 8.175, 17.412], [9.104, 3.765, 16.63], [9.333, 7.292, 20.09], [8.172, 1.838, 14.529], [9.612, 0.904, 24.223], [0.861, 6.198, 22.266], [9.692, 4.83, 20.501], [10.444, 8.714, 14.443], [4.179, 2.511, 18.246], [4.888, 6.224, 14.859], [7.275, 1.086, 15.955], [3.136, 6.414, 16.951], [6.173, 7.508, 20.552], [9.834, 4.184, 13.816], [2.313, 6.275, 14.381], [2.558, 9.11, 16.871], [3.736, 8.577, 14.449], [8.637, 8.892, 12.553], [10.011, 1.992, 13.647], [5.161, 6.45, 17.045], [1.236, 2.548, 18.198], [5.216, 8.426, 16.82], [6.461, 5.13, 16.44], [9.192, 8.313, 15.786], [1.47, 3.878, 15.983], [2.769, 2.624, 16.969], [1.58, 5.683, 16.109], [7.821, 4.458, 18.764], [7.888, 9.691, 18.892], [4.004, 9.716, 15.932], [7.942, 7.057, 15.306], [5.425, 4.165, 14.792], [3.902, 3.935, 16.024], [0.652, 5.32, 18.231], [4.89, 5.114, 18.441]]}, "run_times": ["melt and quench of 2 cells with the learned potential PET-MAD, 64 runs (172 atoms): 2,526 to 6,703 s each on 4 vCPUs (AMD EPYC, Intel Xeon).", "r²SCAN relaxation, 128 runs (172 atoms): 105 to 1,336 s each on 16 vCPUs (AMD EPYC, Intel Xeon).", "HSE06 single point, 4 runs (172 atoms): 536 to 884 s each on 16 vCPUs (AMD EPYC)."]}